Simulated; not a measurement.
{"formula": "InGa2Te3", "space_group": "C2/m", "property": "relaxed structure and formation energy", "method": {"name": "r²SCAN+rVV10", "program": "dft", "known_error": "On layered crystals in our tests, it missed measured formation enthalpies by 0.08 eV per atom and volumes by 1.9% on average. Its competing phases and elements may have used any of our builds. Put on one zero, their energies agreed within 0.13 meV per atom in nine of ten, but about one magnetic run in fifty ended in another state."}, "notes": ["The values with spin–orbit coupling rest on a further run, with no atom moved. All the others leave it out.", "The hull is built from a list of measured and predicted phases of these elements, in the same method. Most of those were relaxed by a learned potential and then loosely by DFT, which in a few left the potential's cell as it was.", "A label such as Ga1 counts that element's sites, in the structure's order.", "The formation energy is relative to fcc In, α-Ga and trigonal Te.", "Our list of phases has no other structure of this formula, so none was compared.", "The gap in r²SCAN+rVV10 is typically 20 to 30% too narrow, by our tests."], "values": {"formation_energy_eV_per_atom": -0.406, "energy_above_hull_meV_per_atom": 18, "cohesive_energy_eV_per_atom": 3.11, "band_gap_eV": 1.26, "gap_is_direct": true, "least_direct_gap_eV": 1.26, "density_g_per_cm3": 5.48, "volume_Å3_per_atom": 32.17, "magnetic_order": "none", "formation_energy_with_spin_orbit_eV_per_atom": -0.4, "band_gap_with_spin_orbit_eV": 1.2, "least_direct_gap_with_spin_orbit_eV": 1.21, "dimensions_of_bonding": 2, "is_polar": false, "nearest_neighbours_Å": {"Ga–Ga": 2.43, "In–Ga": 2.6, "Ga–Te": 2.66}, "neighbours": {"In": "1 Ga at 2.60 Å and 3 Te (1 at 2.83 and 2 at 2.84 Å) [InTe₃, with angles of 94 and 107°]", "Ga1": "1 In at 2.60 Å and 3 Te (1 at 2.66 and 2 at 2.68 Å) [GaTe₃, with angles of 102 and 106°]", "Ga2": "1 Ga at 2.43 Å and 3 Te (1 at 2.68 and 2 at 2.70 Å) [GaTe₃, with angles of 101 and 113°]", "Te1": "3 Ga (1 at 2.66 and 2 at 2.70 Å)", "Te2": "2 Ga at 2.68 Å and 1 In at 2.83 Å", "Te3": "1 Ga at 2.68 Å and 2 In at 2.84 Å"}, "lowest_mixture_of_other_formulas": [{"formula": "GaTe", "space_group": "C2/m", "share_of_atoms": 0.667, "formation_energy_eV_per_atom": -0.416, "structure_is_from": "the Materials Project"}, {"formula": "InTe", "space_group": "R3m", "share_of_atoms": 0.333, "formation_energy_eV_per_atom": -0.439, "structure_is_by_analogy": true}], "energy_above_that_mixture_meV_per_atom": 18}, "structure": {"cell": {"a": 17.896, "b": 4.152, "c": 10.808, "beta": 105.94}, "sites": [["In", "4i", 0.1398, 0, 0.4216], ["Ga", "4i", 0.243, 0, 0.2928], ["Ga", "4i", 0.4387, 0, 0.9159], ["Te", "4i", 0.1509, 0, 0.0534], ["Te", "4i", 0.1604, 0, 0.6903], ["Te", "4i", 0.4665, 0, 0.6842]], "relaxed_in": "r²SCAN+rVV10", "before_relaxation": {"source": "a calculated one, made by putting other elements into a structure from the Materials Project or the Crystallography Open Database and relaxing it with the learned potential PET-OMat", "space_group": "C2/m", "cell": {"a": 19.773, "b": 4.214, "c": 11.733, "beta": 111.74}, "sites": [["In", "4i", 0.1421, 0, 0.4126], ["Ga", "4i", 0.2369, 0, 0.3025], ["Ga", "4i", 0.4403, 0, 0.9135], ["Te", "4i", 0.1431, 0, 0.0668], ["Te", "4i", 0.1715, 0, 0.6714], ["Te", "4i", 0.46, 0, 0.6957]]}}, "notes_on_the_results": {"notes": ["DFT reaches this structure both by itself and after a learned potential has taken the relaxation's first steps. No distortion of lower symmetry was looked for, except any that an order of spins or orbitals brings, so the crystal may be unstable against one.", "Through its 3 Te, In shares corners with 2 In (In–Te–In 94°) and 4 Ga. Through its 3 Te, each Ga shares corners with 2 In and 4 Ga (Ga–Te–Ga 96 to 102°).", "The strongest bonds, judged by their lengths, form layers, and the shortest contact between those is Te–Te at 3.97 Å.", "No moments survive from a start with parallel spins.", "The band gap is direct, at a point near k = (0.97, 0, −0.3). The valence bands are as high at the zone-boundary point k = (1, 0, −0.5), to within 0.01 eV. Here k is in the reciprocal axes of the conventional cell."]}, "run_times": {"relaxation_and_ground_state": ["The learned potential PET-MAD, first guess at the structure, which DFT may not use (12 atoms): 15 s on 4 vCPUs (AMD EPYC).", "r²SCAN+rVV10 single point (12 atoms, 24 k-points, spin-polarised): 17 s on 16 vCPUs (Intel Xeon).", "r²SCAN+rVV10 single point, 2 runs (12 atoms): 5 s (25 k-points) and 13 s (24 k-points, spin-polarised) on 4 vCPUs (AMD EPYC 9R45).", "r²SCAN+rVV10 relaxation, 4 runs (12 atoms): from 8 s (25 k-points, 4 steps) to 57 s (20 k-points, 7 steps) on 4 vCPUs, summing to 2.0 min.", "r²SCAN+rVV10 relaxation (12 atoms, 120 k-points, 5 steps): 15 s on 16 vCPUs (AMD EPYC).", "r²SCAN+rVV10 single point with band energies, 3 runs (12 atoms, 24 k-points): from 10 s (bands at 11 k-points) to 15 s (bands at 63 k-points) on 4 vCPUs, summing to 36 s.", "r²SCAN+rVV10 single point with band energies (12 atoms, 24 k-points, bands at 41 k-points): 5 s on 16 vCPUs (AMD EPYC).", "r²SCAN+rVV10+SOC single point with band energies (12 atoms, 25 k-points, bands at 11 k-points): 40 s on 4 vCPUs (Intel Xeon 6975P-C).", "Together these used 25 vCPU-minutes."]}}